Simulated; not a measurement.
{"formula": "PrSmO2Cl2", "space_group": "P4mm", "property": "relaxed structure and formation energy", "method": {"name": "r²SCAN", "program": "our DFT code", "known_error": "On compounds of trivalent lanthanides with 4f in the core in our tests, it missed measured volumes by 1.5% and five formation enthalpies by 0.1 eV per atom on average. Its competing phases and elements may have used any of our builds. Put on one zero, their energies agreed within 0.13 meV per atom in nine of ten, but about one magnetic run in fifty ended in another state."}, "notes": ["A learned potential took the relaxation's first steps, and DFT finished it. No distortion of lower symmetry was looked for, except any that an order of spins or orbitals brings, so the crystal may be unstable against one.", "The hull is built from a list of measured and predicted phases of these elements, in the same method. Most of those were relaxed by a learned potential and then loosely by DFT, which in a few left the potential's cell as it was.", "A label such as Cl1 counts that element's sites, in the structure's order.", "Our list of phases has no other structure of this formula, so none was compared.", "Pr and Sm are calculated as trivalent, with their 4f electrons held in the core, so those moments and levels are left out. Their PAW files are pslibrary's, regenerated with an added f projector that was set by agreement with VASP.", "The gap in r²SCAN is usually too narrow, unless a real 4f level lies inside it."], "values": {"formation_energy_eV_per_atom": -3.392, "energy_above_hull_meV_per_atom": 4, "band_gap_eV": 5.2, "gap_is_direct": true, "least_direct_gap_eV": 5.2, "density_g_per_cm3": 5.9, "volume_Å3_per_atom": 18.48, "magnetic_order_without_4f_moments": "none", "dimensions_of_bonding": 3, "is_polar": true, "nearest_neighbours_Å": {"Sm–O": 2.31, "Pr–O": 2.36, "Pr–Cl": 3.08, "Sm–Cl": 3.1}, "neighbours": {"Pr": "4 O at 2.36 Å and 5 Cl (1 at 3.08 and 4 at 3.15 Å) [1 more Cl at 3.71 Å]", "Sm": "4 O at 2.31 Å and 5 Cl (1 at 3.10 and 4 at 3.16 Å) [1 more Cl at 3.70 Å]", "O": "2 Sm at 2.31 Å and 2 Pr at 2.36 Å", "Cl1": "1 Pr at 3.08 Å and 4 Sm at 3.16 Å", "Cl2": "1 Sm at 3.10 Å and 4 Pr at 3.15 Å"}, "shortest_distances_of_other_pairs_Å": {"Pr–Sm": 3.7}, "lowest_mixture_of_other_formulas": [{"formula": "PrOCl", "space_group": "P4/nmm", "share_of_atoms": 0.5, "formation_energy_eV_per_atom": -3.365, "structure_is_from": "the Materials Project"}, {"formula": "SmOCl", "space_group": "P4/nmm", "share_of_atoms": 0.5, "formation_energy_eV_per_atom": -3.427, "structure_is_from": "the Materials Project"}], "energy_above_that_mixture_meV_per_atom": 4}, "structure": {"cell": {"a": 4.038, "c": 6.799}, "sites": [["Pr", "1a", 0, 0, 0], ["Sm", "1b", 0.5, 0.5, 0.3468], ["O", "2c", 0.5, 0, 0.1809], ["Cl", "1a", 0, 0, 0.5463], ["Cl", "1b", 0.5, 0.5, 0.8029]], "relaxed_in": "r²SCAN", "before_relaxation": {"source": "a calculated one from the Open Quantum Materials Database", "space_group": "P4mm", "cell": {"a": 4.044, "c": 6.781}, "sites": [["Pr", "1a", 0, 0, 0], ["Sm", "1b", 0.5, 0.5, 0.348], ["O", "2c", 0.5, 0, 0.1808], ["Cl", "1a", 0, 0, 0.5479], ["Cl", "1b", 0.5, 0.5, 0.8037]]}}, "notes_on_the_results": {"notes": ["Through its 4 O and 5 Cl, Pr shares faces with 4 Pr, edges with 8 Sm, and corners with 4 Pr. Through its 4 O and 5 Cl, Sm shares faces with 4 Sm, edges with 8 Pr, and corners with 4 Sm.", "The formation energy is relative to double hcp Pr, rhombohedral Sm, O₂ molecules and Cl₂ molecules.", "Holding 4f in the core leaves false steps in formation energy from one lanthanide to the next. In our tests against measurement, and relative to La₂O₃, the sesquioxides in plain r²SCAN are bound too weakly by 0.4 eV for each Pr, 0.25 for Nd and 0.1 for Sm, and too strongly by up to 0.1 for Tb to Er and 0.2 for Tm. Gd's and Lu's, with 4f in the valence, are 0.15 and 0.2 too weak on that scale. The steps are smaller in alloys. The energy above the hull mostly cancels these steps. A frozen 4f shell overstates the lanthanides' contraction. In our r²SCAN tests against measured cells, insulators' volumes were typically 2% too large with Pr or Nd and 1 to 2% too small with Dy to Tm, against 0.5% too large with Y, La or Lu. Pr's filled 4f level can really lie above the anions' bands, and narrow the gap greatly. Pr₂O₃'s measured optical gap is 3.9 eV (quoted by Boust et al., arXiv:2110.00400), while in our test HSE06 gave 5.3 with Pr's 4f shell frozen. Sm's empty 4f level may really lie below the conduction band, and narrow the gap.", "No moments survive from a start with parallel spins.", "The band gap is direct, at Γ."]}, "run_times": {"relaxation_and_ground_state": ["The learned potential PET-OMat, first guess at the structure, which DFT may not use (6 atoms): 11 s on 4 vCPUs (AMD EPYC).", "Our DFT code, r²SCAN single point, 2 runs (6 atoms): 9 s (384 k-points) and 10 s (96 k-points, spin-polarised) on 4 vCPUs (Intel Xeon).", "Our DFT code, r²SCAN relaxation (6 atoms, 96 k-points, 6 steps): 6 s on 4 vCPUs (AMD EPYC).", "Our DFT code, r²SCAN single point with band energies, 3 runs (6 atoms, 96 k-points): from 7 s (bands at 13 k-points) to 10 s (bands at 79 k-points) on 4 vCPUs (Intel Xeon), summing to 25 s.", "Together these used 4.1 vCPU-minutes."]}}